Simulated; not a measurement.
{"formula": "HgTl2Te", "space_group": "R-3m", "property": "refractive index and optical absorption", "method": {"name": "r²SCAN+rVV10 by independent particles, moved to HSE06's gap, without excitons, local fields, phonons or spin–orbit coupling", "program": "dft", "known_error": "In our test on PbTe, whose gap spin–orbit coupling nearly closes, this method falsely made it a solar cell of 28% efficiency."}, "notes": ["If p, d or f levels of Hg, Tl and Te form a band edge, spin–orbit coupling mixes them, which can shrink the spread between polarisations.", "Coordinates of k are in the reciprocal axes of the conventional cell.", "The remaining notes are on the crystal's structure and ground state.", "With spin–orbit coupling a gap in r²SCAN+rVV10 is usually too narrow, so it needn't be nearer the real one than the gap without."], "caution": "Some of these results are doubtful; see the notes after them.", "structure": {"cell": {"a": 5.029, "c": 17.582}, "sites": [["Hg", "3a", 0, 0, 0], ["Tl", "6c", 0, 0, 0.2537], ["Te", "3b", 0, 0, 0.5]], "relaxed_in": "r²SCAN+rVV10", "starting_structure": "a calculated one from the Alexandria database"}, "values": {"refractive_index_at_long_wavelengths": 4.51, "electronic_permittivity": 20.3, "refractive_index_at_589_nm": 5.63, "refractive_index_at_589_nm_by_polarisation": {"across c": 5.95, "along c": 4.94}, "birefringence_at_long_wavelengths": 0.804, "birefringence_at_589_nm": 1.017, "abbe_number": null, "onset_of_direct_absorption_at_1_per_μm_eV": 1.28, "onset_above_band_gap_eV": 0.94, "onset_of_direct_absorption_at_10_per_μm_eV": 1.49, "direct_absorption_at_589_nm_per_μm": 90, "efficiency_of_an_ideal_solar_cell_0.5_μm_thick_by_direct_absorption_percent": 3.1}, "ground_state": {"method": "r²SCAN+rVV10", "program": "dft", "energy_above_hull_meV_per_atom": 23, "magnetic_order": "none"}, "notes_on_the_results": {"notes": ["Spin–orbit coupling takes much of HSE06's gap, so this spectrum, which lacks it, may be far from the real one.", "Every transition is moved up by 0.11 eV, which makes the least direct gap 1.25 eV, as in HSE06. The band gap in HSE06 is 0.34 eV, and without phonons nothing is absorbed between the two.", "The transition across r²SCAN+rVV10's least direct gap, at the zone-boundary point k = (0.5, 0, 0.5), is allowed: its Kane energy 2|p|²/m is 5.57 eV, as a mean over polarisations (8.4 across c and 0.00 along c).", "Some polarisation reaches 1 per μm at 1.27 eV, and at 1.43 eV all of them do, a spread of 0.17 eV. By axis, it is first reached at 1.27 eV across c and 1.43 eV along c.", "Up to 8 eV, the mean ε₂, smoothed by 0.1 eV, has peaks of 46 at 2.1 eV and 3.1 at 6.6 eV.", "Light of 589 nm lies above the direct gap, so the index there is the real part of a complex one, which we haven't tested and which can change fast with the wavelength. The mean index doesn't rise from 656 nm to 486, where it is 6.52 and 2.84, so it has no Abbe number.", "Sunlight (AM1.5G) offers 68.1 mA/cm² above the band gap of 0.34 eV, of which a film 500 nm thick on a mirror, with no reflection at its front, absorbs 36.5 by direct transitions. With only the radiative loss of a perfect absorber with that gap, a film's efficiency would be 3.1%. With so indirect a gap a real film also absorbs with a phonon's help, as silicon does, and could be far more efficient.", "Spin–orbit coupling, which is left out, leaves little or no band gap, and may move the onsets too. A solar cell's efficiency could be far from this one.", "The onsets share the error of HSE06's gap. In our tests on 27 semiconductors to which it gave under 1 eV, HSE06 missed the measured gap by 0.2 eV on average.", "The remaining notes are on the crystal's structure and ground state.", "The crystal's relaxation began in space group C2/m with 4 atoms in the primitive cell, and ended within 0.03 Å of the higher symmetry of space group R-3m.", "In r²SCAN+rVV10, a gap as narrow as this crystal's is often half the real one, or less."]}, "run_times": {"this_property": ["HSE06 single point with band energies, 2 runs (4 atoms, 108 k-points): 25 s (bands at 8 k-points) and 30 s (bands at 1 k-point) on 16 vCPUs.", "r²SCAN+rVV10 single point with independent-particle optics (4 atoms, 245 k-points, 54 bands, k·p interpolation between the k-points): 37 s on 4 vCPUs (Intel Xeon).", "r²SCAN+rVV10 single point with independent-particle optics (4 atoms, 245 k-points, 1 k-point for the optics, 8 empty bands): 18 s on 4 vCPUs (Intel Xeon).", "Together these used 18 vCPU-minutes."]}}